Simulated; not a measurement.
{"formula": "SrEuCl4", "space_group": "P4/mmm", "property": "refractive index and optical absorption", "method": {"name": "r²SCAN+rVV10 by independent particles, moved to HSE06's gap, without excitons, local fields, phonons or spin–orbit coupling", "program": "dft", "known_error": "We have no test on magnets, and in our tests on 54 other crystals with direct gaps over 1.2 eV, it missed the refractive index measured below the gap by 3% on average."}, "notes": ["The onsets share the error of HSE06's gap. In our tests on three rock-salt chalcogenides of divalent europium, HSE06's gap was 1 to 1.5 eV narrower than the measured one, and we have no test on its other compounds.", "The remaining notes are on the crystal's structure and ground state.", "r²SCAN can make the volume of a compound of divalent Eu 5% too small.", "r²SCAN puts europium's filled 4f states too high, so the real gap may be much wider than r²SCAN's.", "r²SCAN+rVV10 can choose the wrong magnetic order, or give one to a crystal that really has none."], "caution": "Some of these results are doubtful; see the notes after them.", "values": {"refractive_index_at_long_wavelengths": 1.7, "electronic_permittivity": 2.89, "refractive_index_at_589_nm": 1.72, "birefringence_at_long_wavelengths": 0.002, "birefringence_at_589_nm": 0.003, "abbe_number": 40, "onset_of_direct_absorption_at_1_per_μm_eV": 3.9, "onset_above_band_gap_eV": 0.16, "onset_of_direct_absorption_at_10_per_μm_eV": 4.46, "direct_absorption_at_589_nm_per_μm": 0, "efficiency_of_an_ideal_solar_cell_0.5_μm_thick_by_direct_absorption_percent": 0.1}, "structure": {"cell": {"a": 4.895, "c": 6.926}, "sites": [["Sr", "1a", 0, 0, 0], ["Eu", "1d", 0.5, 0.5, 0.5], ["Cl", "4i", 0, 0.5, 0.2514]], "relaxed_in": "r²SCAN+rVV10", "starting_structure": "a calculated one from the Open Quantum Materials Database"}, "ground_state": {"method": "r²SCAN+rVV10", "program": "dft", "energy_above_hull_meV_per_atom": 17, "magnetic_order": "ferromagnetic", "kind_of_order_is_decided_in_this_method": false}, "notes_on_the_results": {"notes": ["Every transition is moved up by 2.30 eV, which makes the least direct gap 3.77 eV, as in HSE06. The band gap in HSE06 is 3.74 eV, and without phonons nothing is absorbed between the two.", "The transition across r²SCAN+rVV10's least direct gap, at Γ, is forbidden or nearly so: its Kane energy 2|p|²/m is under 0.01 eV. No transition at that point up to 3.0 eV higher has a mean Kane energy of 1 eV.", "Some polarisation reaches 1 per μm at 3.88 eV, and at 3.98 eV all of them do, a spread of 0.10 eV. By axis, it is first reached at 3.88 eV across c and 3.98 eV along c.", "Up to 11 eV, the mean ε₂, smoothed by 0.1 eV, has peaks of 0.80 at 4.6 eV, 0.48 at 6.0 eV and 7.0 at 10.4 eV.", "The shift exceeds the gap that it corrects, so the strength of the absorption near the edge is uncertain. Where that absorption is strong, the index is uncertain too, even at long wavelengths. In a magnet one shift for all transitions is crude, and those within an ion's own shell, which colour many such crystals, are missing. r²SCAN+rVV10 misplaces the f levels of Eu, so the transitions from or to them are unreliable.", "The remaining notes are on the crystal's structure and ground state.", "The magnetic order is undecided, since the lowest states are too close to rank with confidence.", "The gap depends on the order: in r²SCAN+rVV10 and on the same k-points, another state, with opposed spins and no net moment, has a gap that is 0.12 eV wider."]}, "run_times": {"this_property": ["HSE06 single point with band energies (6 atoms, 75 k-points, bands at 5 k-points, spin-polarised): 38 s on 16 vCPUs (Intel Xeon).", "r²SCAN+rVV10 single point with independent-particle optics (6 atoms, 256 k-points, 79 bands, k·p interpolation between the k-points, spin-polarised): 57 s on 4 vCPUs (AMD EPYC).", "r²SCAN+rVV10 single point with independent-particle optics (6 atoms, 256 k-points, 1 k-point for the optics, 27 empty bands, spin-polarised): 32 s on 4 vCPUs (AMD EPYC).", "Together these used 16 vCPU-minutes."]}}